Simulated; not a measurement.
{"formula": "Ba3Zn2Sb4", "space_group": "C2/m", "property": "relaxed structure and formation energy", "method": {"name": "r²SCAN+rVV10", "program": "dft", "known_error": "On compounds with a large volume per atom in our tests, it missed measured formation enthalpies by 0.06 eV per atom and volumes by 1.7% on average. Its competing phases and elements may have used any of our builds. Put on one zero, their energies agreed within 0.13 meV per atom in nine of ten, but about one magnetic run in fifty ended in another state."}, "notes": ["A learned potential took the relaxation's first steps, and DFT finished it. No distortion of lower symmetry was looked for, except any that an order of spins or orbitals brings, so the crystal may be unstable against one.", "The values with spin–orbit coupling rest on a further run, with no atom moved. All the others leave it out.", "The hull is built from a list of measured and predicted phases of these elements, in the same method. Most of those were relaxed by a learned potential and then loosely by DFT, which in a few left the potential's cell as it was.", "A label such as Ba1 counts that element's sites, in the structure's order.", "The formation energy is relative to bcc Ba, hcp Zn and rhombohedral Sb.", "Our list of phases has no other structure of this formula, so none was compared."], "caution": "Some of these results are doubtful; see the notes after them.", "values": {"formation_energy_eV_per_atom": -0.925, "energy_above_hull_meV_per_atom": 10, "cohesive_energy_eV_per_atom": 3.28, "band_gap_eV": 0.0, "states_at_fermi_level_per_eV_per_atom": 0.1, "unenhanced_sommerfeld_coefficient_mJ_per_K2_per_mol_of_atoms": 0.24, "density_g_per_cm3": 5.75, "volume_Å3_per_atom": 33.06, "magnetic_order": "none", "formation_energy_with_spin_orbit_eV_per_atom": -0.927, "band_gap_with_spin_orbit_eV": 0.0, "states_at_fermi_level_with_spin_orbit_per_eV_per_atom": 0.09, "dimensions_of_bonding": 3, "is_polar": false, "nearest_neighbours_Å": {"Zn–Sb": 2.77, "Ba–Sb": 3.38}, "neighbours": {"Ba1": "6 Sb (2 at 3.38 and 4 at 3.40 Å) and 4 Zn at 3.93 Å", "Ba2": "7 Sb at 3.49 to 3.83 Å and 3 Zn (2 at 3.56 and 1 at 3.71 Å) [1 more Sb at 4.08 Å]", "Zn": "4 Sb (1 at 2.77 and 3 at 2.79 Å), 5 Ba (2 at 3.56, 1 at 3.71 and 2 at 3.93 Å) and 2 Zn at 3.61 Å", "Sb1": "3 Zn (1 at 2.77 and 2 at 2.79 Å) and 4 Ba (1 at 3.38, 2 at 3.49 and 1 at 3.83 Å) [1 more Ba at 4.08 Å]", "Sb2": "1 Zn at 2.79 Å, 1 Sb at 2.81 Å (Zn–Sb–Sb 116°) and 6 Ba (2 at 3.40, 2 at 3.63 and 2 at 3.66 Å)"}, "lowest_mixture_of_other_formulas": [{"formula": "Ba2ZnSb2", "space_group": "Ibam", "share_of_atoms": 0.444, "formation_energy_eV_per_atom": -1.075, "structure_is_from": "the Materials Project"}, {"formula": "BaZn2Sb2", "space_group": "Pnma", "share_of_atoms": 0.333, "formation_energy_eV_per_atom": -0.667, "structure_is_from": "the Materials Project"}, {"formula": "Ba2Sb3", "space_group": "P2_1/c", "share_of_atoms": 0.222, "formation_energy_eV_per_atom": -1.057, "structure_is_from": "the Materials Project"}], "energy_above_that_mixture_meV_per_atom": 10}, "structure": {"cell": {"a": 17.785, "b": 4.752, "c": 7.654, "beta": 113.07}, "sites": [["Ba", "2a", 0, 0, 0], ["Ba", "4i", 0.1446, 0, 0.5957], ["Zn", "4i", 0.3314, 0, 0.0394], ["Sb", "4i", 0.2062, 0, 0.1688], ["Sb", "4i", 0.4914, 0, 0.3095]], "relaxed_in": "r²SCAN+rVV10", "before_relaxation": {"source": "a calculated one, made by putting other elements into a structure from the Materials Project or the Crystallography Open Database and relaxing it with the learned potential PET-OMat", "space_group": "C2/m", "cell": {"a": 18.016, "b": 4.835, "c": 7.743, "beta": 113.06}, "sites": [["Ba", "2a", 0, 0, 0], ["Ba", "4i", 0.1434, 0, 0.6017], ["Zn", "4i", 0.3324, 0, 0.0396], ["Sb", "4i", 0.2065, 0, 0.1673], ["Sb", "4i", 0.4932, 0, 0.3093]]}}, "notes_on_the_results": {"notes": ["The states at the Fermi level are averaged over about 0.1 eV. Its bands overlap so little that this average may be what gives it most of them, so they and the Sommerfeld coefficient are only rough.", "The relaxed crystal is itself among the listed phases, one built by analogy with a form of Ba₃Cd₂Sb₄.", "No moments survive from a start with parallel spins.", "It has no gap, as the valence and conduction bands overlap, by at least 0.16 eV.", "With spin–orbit coupling it has no gap, as the valence and conduction bands overlap by at least 0.12 eV. Without it there is none, as they overlap by at least 0.16 eV. The two overlaps come from different k-points, so a change in them needn't all be the coupling's.", "Its bands, in r²SCAN+rVV10, touch or overlap only slightly, and that functional can close a real gap."]}, "run_times": {"relaxation_and_ground_state": ["The learned potential PET-MAD, first guess at the structure, which DFT may not use (9 atoms): 10 s on 4 vCPUs (Intel Xeon).", "r²SCAN+rVV10 single point, 4 runs (9 atoms): from 12 s (36 k-points, spin-polarised) to 38 s (405 k-points) on 4 vCPUs (Intel Xeon 6975P-C), summing to 89 s.", "r²SCAN+rVV10 relaxation (9 atoms, 135 k-points, 5 steps): 10 s on 16 vCPUs (AMD EPYC).", "r²SCAN+rVV10 single point with band energies, 3 runs (9 atoms, 160 k-points): from 21 s (bands at 44 k-points) to 73 s (bands at 214 k-points) on 4 vCPUs, summing to 2.0 min.", "r²SCAN+rVV10 single point with density of states (9 atoms, 72 k-points, 576-point k-mesh for the density of states): 1.8 min on 4 vCPUs (AMD EPYC 7R13).", "r²SCAN+rVV10+SOC single point with density of states (9 atoms, 72 k-points, 576-point k-mesh for the density of states): 2.4 min on 16 vCPUs (AMD EPYC).", "r²SCAN+rVV10+SOC single point with band energies (9 atoms, 72 k-points, bands at 13 k-points): 39 s on 4 vCPUs (AMD EPYC).", "Together these used 65 vCPU-minutes."]}}